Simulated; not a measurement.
{"formula": "BaAu11Ge", "space_group": "C2/m", "property": "optical response and colour of a metal", "method": {"name": "r²SCAN", "program": "dft", "known_error": "In our tests on 21 metals, its reflectance near 633 nm missed the measured one by 4 percentage points in the median, but by 19 to 28 in copper, TiN and AuAl₂, and in an earlier test by 38 in VN."}, "notes": ["The spectrum is that of independent particles, without local fields or spin–orbit coupling. The free electrons' damping isn't calculated, but taken as 0.1 eV. The transitions between bands are smeared by 0.1 eV, and their lifetimes, which would smooth peaks and dips, are left out.", "A reflectance is a flat surface's at normal incidence, and the colour is that of its mirror reflection in daylight. They and ε are means over polarisations. The film is free-standing and has that mean ε, and the sunlight is AM1.5G. The sphere is far smaller than the wavelength, and a value for a range is a mean over photon energy.", "r²SCAN puts the filled d bands of Au too high, so any transitions from them begin too low, in a true metal by some tenths of an eV.", "The lowest plasmon is taken as the first energy at which ε₁ rises through zero with an ε₂ under 2, or under 5 if that zero is sharp."], "values": {"unscreened_plasma_energy_of_free_electrons_eV": 4.27, "least_unscreened_plasma_energy_over_polarisations_eV": 3.97, "polarisation_of_plasmon_and_onset": "in the direction in which the crystal conducts best", "lowest_plasmon_eV": null, "interband_onset_eV": null, "reflectance_percent": {"450 nm": 50, "550 nm": 62, "633 nm": 67, "650 nm": 67}, "permittivity_at_633_nm": {"ε1": -11, "ε2": 15}, "interband_ε2": {"0.5 eV": 102, "0.75 eV": 75, "1 eV": 49, "1.25 eV": 34, "1.5 eV": 22, "2 eV": 14, "3 eV": 9.0, "5 eV": 5.4}, "plasmonic_quality_−ε1/ε2_at_633_nm": 0.73, "colour_CIELAB": {"L*": 83, "a*": 2, "b*": 11, "C*": 11}, "sunlight_absorbed_by_an_opaque_piece_percent": 32, "daylight_through_a_10_nm_film_percent": 33, "width_of_hyperbolic_range_eV": 0.0, "absorption_of_a_small_sphere_in_water_um2_per_um3": {"400 to 700 nm": 24, "700 to 1350 nm": 3.9}, "mean_interband_ε2_from_800_to_2500_nm": 53}, "structure": {"cell": {"a": 5.559, "b": 13.204, "c": 7.224, "beta": 104.31}, "sites": [["Ba", "2a", 0, 0, 0], ["Au", "2c", 0, 0, 0.5], ["Au", "4e", 0.25, 0.25, 0], ["Au", "8j", 0.0672, 0.3912, 0.2263], ["Au", "8j", 0.1193, 0.1845, 0.3484], ["Ge", "2d", 0, 0.5, 0.5]], "relaxed_in": "r²SCAN", "starting_structure": "a guess, made by putting other elements into a known structure and scaling its cell"}, "ground_state": {"method": "r²SCAN", "program": "dft", "energy_above_hull_meV_per_atom": 42, "magnetic_order": "none"}, "notes_on_the_results": {"notes": ["The free electrons' plasma energy is 4.27 eV (4.7 at 30° from c, 4.1 along b and 4.0 at 45° from a). The plasmon is given for light polarised in the direction in which the crystal conducts best. That polarisation's ε₁ first rises through zero at 6.02 eV, but with an ε₂ of 4.3 that is too damped to count as a plasmon. With such a loss a zero counts only if its width is under a fifth of its energy, and this one's width is more than that energy. That polarisation has no plasmon up to 21 eV.", "For light polarised in the direction in which the crystal conducts best, the ε₂ of the transitions between bands is already over 1 at 0.3 eV, the lowest energy that is looked at, so no onset is given.", "At 633 nm, depending on the polarisation, the reflectance runs from 65 to 69%, a contrast of 5 points by the unrounded values.", "The absorption of a small sphere of it in water has no strong, clear peak between 0.5 and 5 eV, but rises to 79 μm² per μm³ by 5 eV. The sphere's plasmon needs ε₁ near −3.5 and a small ε₂.", "From 5.74 eV to 6.29 eV, ε₁ is negative for one polarisation and positive for another, and that is the widest of several such stretches. But to count as hyperbolic it has to be larger in size than ε₂ in both, and no such range is 0.05 eV wide. Within that stretch it comes nearest at 6.09 eV, where ε is −0.14 + 4.1i perpendicular to the bc plane and 0.15 + 4.3i along c."]}, "run_times": {"this_property": ["r²SCAN single point with independent-particle optics (13 atoms, 240 k-points, 197 bands, k·p interpolation between the k-points): 1.7 min on 16 vCPUs (Intel Xeon)."]}}